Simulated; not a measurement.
{"formula": "Sr2Pt3AgSi4", "space_group": "P-4m2", "property": "electric field gradients and quadrupole couplings", "method": {"name": "r²SCAN", "program": "dft", "known_error": "These runs use's own PAW data, which differ from the ground state's."}, "notes": ["The gradients are for atoms at rest. Vzz is the tensor's principal value of largest size. A coupling is the size of eQVzz/h, for the isotope's tabulated quadrupole moment Q (Stone, IAEA, INDC(NDS)-0833, 2021). A site's number counts its element's sites in the structure's order.", "Spin–orbit coupling is left out, which can move the gradients at and beside Pt. In our tests it moved some heavy elements' by next to nothing, and Bi's in Bi₂Se₃ by over half."], "caution": "Some of these results are doubtful; see the notes after them.", "values": {"sites": {"Sr": {"Vzz_1e21_V_per_m2": 2.21, "asymmetry": 0.62, "isotope": "87Sr", "quadrupole_coupling_size_MHz": 16.3, "highest_NQR_line_MHz": 2.63}, "Pt1": {"Vzz_1e21_V_per_m2": 2.46, "asymmetry": 0.0, "Vzz_axis": "along c"}, "Pt2": {"Vzz_1e21_V_per_m2": -1.44, "asymmetry": 0.04, "Vzz_axis": "at right angles to c"}, "Ag": {"Vzz_1e21_V_per_m2": 3.8, "asymmetry": 0.0}, "Si1": {"Vzz_1e21_V_per_m2": -2.66, "asymmetry": 0.0}, "Si2": {"Vzz_1e21_V_per_m2": -2.69, "asymmetry": 0.0}, "Si3": {"Vzz_1e21_V_per_m2": 0.21, "asymmetry": 0.65}}}, "structure": {"cell": {"a": 4.329, "c": 9.977}, "sites": [["Sr", "2g", 0, 0.5, 0.2549], ["Pt", "1a", 0, 0, 0], ["Pt", "2g", 0, 0.5, 0.6184], ["Ag", "1b", 0.5, 0.5, 0], ["Si", "1c", 0.5, 0.5, 0.5], ["Si", "1d", 0, 0, 0.5], ["Si", "2g", 0, 0.5, 0.8652]], "relaxed_in": "r²SCAN", "starting_structure": "a calculated one from the Alexandria database"}, "ground_state": {"method": "r²SCAN", "program": "dft", "energy_above_hull_meV_per_atom": 35, "magnetic_order": "none"}, "notes_on_the_results": {"notes": ["At Pt1, a coarser mesh of k-points changes the gradient by 20%.", "At Pt2, a coarser mesh of k-points changes the gradient by 8%.", "By Löwdin's projections in the DFT code, Pt1's d orbitals hold 9.02 electrons, and dxy + dx²−y² − (dxz + dyz)/2 − dz² is −0.03, with z along the axis of Vzz; Pt2's d orbitals hold 8.93 electrons, and dxy + dx²−y² − (dxz + dyz)/2 − dz² is +0.04, with z along the axis of Vzz. These counts move charge from anions to cations, so they compare only between sites with like neighbours, and to about 0.03 electron. A positive imbalance makes Vzz more positive, but uneven p orbitals, which aren't counted, often outweigh it.", "The gradient at Pt1 and Pt2 is what is left of large parts that cancel.", "At Sr, Ag, Si1, Si2 and Si3, a coarser mesh of k-points may change the gradient by up to a quarter, or by 0.04 × 10²¹ V/m² where it is small.", "We haven't compared a gradient at Pt1 and Pt2 with measurement, so the known error doesn't cover it."]}, "run_times": {"this_property": ["r²SCAN single point with electric field gradients (10 atoms, 2,250 k-points): 84 s on 4 vCPUs (Intel Xeon).", "r²SCAN single point with electric field gradients on a coarser k-mesh as a check (10 atoms, 968 k-points): 39 s on 4 vCPUs (Intel Xeon).", "r²SCAN single point (10 atoms, 486 k-points): 31 s on 4 vCPUs (AMD EPYC).", "Together these used 10 vCPU-minutes."]}}